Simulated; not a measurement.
{"formula": "Mg2Zr5O12", "space_group": "P-1", "property": "relaxed structure and formation energy", "method": {"name": "r²SCAN", "program": "dft", "known_error": "On oxides and halides in our tests, it missed measured formation enthalpies by 0.07 eV per atom and volumes by 1% on average. Its competing phases and elements may have used one too. Put on one zero, their energies agreed within 0.13 meV per atom in nine of ten, but about one magnetic run in fifty ended in another state."}, "notes": ["A learned potential took the relaxation's first steps, and DFT finished it. No distortion of lower symmetry was looked for, except any that an order of spins or orbitals brings, so the crystal may be unstable against one.", "The hull is built from a list of measured and predicted phases of these elements, in the same method. Most of those were relaxed by a learned potential and then loosely by DFT, which in a few left the potential's cell as it was.", "In our tests the cohesive energies of 22 transition metals missed by 0.4 eV per atom on average, and a compound carries its elements' errors in proportion.", "A label such as Mg1 counts that element's sites, in the structure's order.", "The formation energy is relative to hcp Mg, ω-Zr (lower in r²SCAN than its usual form) and O₂ molecules.", "Our list of phases has no other structure of this formula, so none was compared.", "The relaxed crystal is itself among the listed phases, one from the Materials Project.", "The gap in r²SCAN is typically 20 to 30% too narrow, by our tests."], "values": {"formation_energy_eV_per_atom": -3.536, "energy_above_hull_meV_per_atom": 44, "cohesive_energy_eV_per_atom": 7.01, "band_gap_eV": 4.57, "gap_is_direct": false, "least_direct_gap_eV": 4.59, "density_g_per_cm3": 5.2, "volume_Å3_per_atom": 11.7, "magnetic_order": "none", "dimensions_of_bonding": 3, "is_polar": false, "nearest_neighbours_Å": {"Zr–O": 2.01, "Mg–O": 2.04}, "neighbours": {"Mg1 and Mg2": "7 O (6 at 2.04 to 2.43 and 1 at 2.79 to 2.84 Å)", "Zr1 and Zr2": "7 O (6 at 2.04 to 2.18 and 1 at 2.49 to 2.54 Å)", "Zr3 and Zr4": "7 O at 2.01 to 2.48 Å", "Zr5": "6 O at 2.04 to 2.14 Å [ZrO₆ octahedron, angles 78 to 101°]", "O1 and O8": "3 Zr at 2.07 to 2.21 Å and 1 Mg at 2.39 to 2.43 Å", "O2 and O7": "2 Zr at 2.01 to 2.18 Å and 2 Mg at 2.06 to 2.18 Å", "O3 and O4": "1 Mg at 2.04 to 2.07 Å and 3 Zr at 2.14 to 2.29 Å", "O5 and O11": "1 Mg at 2.07 to 2.13 Å and 3 Zr (2 at 2.08 to 2.14 and 1 at 2.48 to 2.54 Å)", "O6": "3 Zr (1 at 2.06, 1 at 2.07 and 1 at 2.13 Å) and 1 Mg at 2.84 Å", "O9": "3 Zr (1 at 2.06, 1 at 2.13 and 1 at 2.43 Å) and 1 Mg at 2.20 Å", "O10": "4 Zr (3 at 2.12 to 2.18 and 1 at 2.49 Å)", "O12": "2 Mg at 2.04 and 2.79 Å and 2 Zr at 2.04 Å"}, "shortest_distances_of_other_pairs_Å": {"Mg–Mg": 3.22, "Mg–Zr": 3.27, "Zr–Zr": 3.33}, "lowest_mixture_of_other_formulas": [{"formula": "ZrO2", "space_group": "P2_1/c", "share_of_atoms": 0.789, "formation_energy_eV_per_atom": -3.742, "structure_is_from": "the Materials Project"}, {"formula": "MgO", "space_group": "Fm-3m", "share_of_atoms": 0.21, "formation_energy_eV_per_atom": -2.973, "structure_is_from": "the Materials Project"}], "energy_above_that_mixture_meV_per_atom": 44}, "structure": {"cell": {"a": 6.071, "b": 6.171, "c": 12.417, "alpha": 99.52, "beta": 99.45, "gamma": 98.89}, "sites": [["Mg", "2i", 0.0965, 0.1372, 0.4097], ["Mg", "2i", 0.3614, 0.6789, 0.9538], ["Zr", "2i", 0.1135, 0.1457, 0.9116], ["Zr", "2i", 0.1784, 0.3908, 0.6808], ["Zr", "2i", 0.2011, 0.3858, 0.1798], ["Zr", "2i", 0.3646, 0.6998, 0.4491], ["Zr", "2i", 0.4868, 0.9929, 0.7523], ["O", "2i", 0.0529, 0.413, 0.8356], ["O", "2i", 0.0727, 0.8129, 0.4594], ["O", "2i", 0.0786, 0.8197, 0.9565], ["O", "2i", 0.0868, 0.4187, 0.3397], ["O", "2i", 0.1635, 0.064, 0.7106], ["O", "2i", 0.189, 0.0531, 0.1909], ["O", "2i", 0.3136, 0.421, 0.039], ["O", "2i", 0.3278, 0.4511, 0.5473], ["O", "2i", 0.4101, 0.674, 0.7813], ["O", "2i", 0.4265, 0.6816, 0.2847], ["O", "2i", 0.4347, 0.0829, 0.4101], ["O", "2i", 0.441, 0.1098, 0.9092]], "relaxed_in": "r²SCAN", "before_relaxation": {"source": "a calculated one from the Materials Project", "space_group": "P-1", "cell": {"a": 6.167, "b": 6.236, "c": 12.562, "alpha": 99.34, "beta": 99.52, "gamma": 98.91}, "sites": [["Mg", "2i", 0.0952, 0.136, 0.4097], ["Mg", "2i", 0.3618, 0.6788, 0.9537], ["Zr", "2i", 0.1175, 0.145, 0.9119], ["Zr", "2i", 0.1784, 0.3923, 0.6803], ["Zr", "2i", 0.1959, 0.3855, 0.1794], ["Zr", "2i", 0.3628, 0.6991, 0.4492], ["Zr", "2i", 0.491, 0.993, 0.752], ["O", "2i", 0.0599, 0.4165, 0.8372], ["O", "2i", 0.0734, 0.8149, 0.4593], ["O", "2i", 0.0796, 0.8192, 0.9578], ["O", "2i", 0.0813, 0.4171, 0.34], ["O", "2i", 0.1688, 0.0666, 0.7104], ["O", "2i", 0.1839, 0.0532, 0.1918], ["O", "2i", 0.3157, 0.4192, 0.0398], ["O", "2i", 0.3267, 0.4463, 0.5461], ["O", "2i", 0.4137, 0.6728, 0.7794], ["O", "2i", 0.4147, 0.6816, 0.2842], ["O", "2i", 0.4355, 0.0848, 0.4102], ["O", "2i", 0.4429, 0.1076, 0.9095]]}}, "notes_on_the_results": {"notes": ["Through its 7 O, Mg1 shares edges with 1 Mg and 8 Zr, and corners with 3 Zr. Through its 7 O, Mg2 shares edges with 2 Mg and 7 Zr, and corners with 3 Zr. Through its 7 O, Zr1 shares edges with 4 Mg and 5 Zr, and corners with 1 Mg and 2 Zr. Through their 7 O, Zr2 to Zr4 each share edges with 3 Mg and 6 Zr, and corners with 1 Mg and 2 Zr. Through its 6 O, Zr5 shares edges with 2 Mg and 4 Zr, and corners with 2 Mg and 4 Zr (Zr–O–Zr 128 to 136°).", "No moments survive from a start with parallel spins.", "The band gap is indirect, from a point near k = (−0.28, 0.41, 0.18) to Γ. The least direct gap lies at Γ. Here k is in the reciprocal axes of the conventional cell."]}, "run_times": {"relaxation_and_ground_state": ["The learned potential PET-MAD, first guess at the structure, which DFT may not use (38 atoms): 15 s on 4 vCPUs (Intel Xeon).", "r²SCAN single point (38 atoms, 24 k-points, spin-polarised): 26 s on 4 vCPUs (AMD EPYC 9R45).", "r²SCAN single point (38 atoms, 108 k-points): 18 s on 16 vCPUs (AMD EPYC).", "r²SCAN relaxation (38 atoms, 24 k-points, 5 steps): 3 s on one H100 GPU.", "r²SCAN single point with band energies, 2 runs (38 atoms, 24 k-points): 3 s (bands at 37 k-points) and 3 s (bands at 108 k-points) on one H100 GPU.", "Together these used 7.5 vCPU-minutes and 10 s of an H100."]}}